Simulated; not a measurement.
{"formula": "NaAlGe", "space_group": "P4/nmm", "property": "the elastic constants, and the bulk, shear and Young's moduli, in HSE06", "method": {"name": "small strains in HSE06, starting from the crystal as relaxed in HSE06", "program": "dft", "run_in": "HSE06", "as_run": ["The DFT code strained the relaxed crystal in HSE06. Its stresses are corrected for a coarse k-mesh by runs of r²SCAN. r²SCAN has next to no gap there, so a second coarse mesh checks that correction."], "in_general": "The crystal is relaxed in HSE06, with D3 dispersion if its ground state is in HSE06+D3 or has layers, chains or molecules, and strained slightly along each independent direction, in its magnetic order. Each cell's atoms are relaxed on a coarse k-mesh, and r²SCAN's change of stress on a fine one corrects for that, except in magnetic, correlated or nearly gapless insulators. The moduli are Hill's means at 0 K. The DFT code relaxes the crystal and each strained cell's atoms, and gives the stresses. Our own scripts combine them and fit the constants.", "caveats": ["Those differ slightly, which adds to the error of any difference between the runs, and can by itself fail a check."]}, "structure": {"origin_choice": 2, "cell": {"a": 4.163, "c": 7.371}, "sites": [["Na", "2c", 0.25, 0.25, 0.3622], ["Al", "2a", 0.75, 0.25, 0], ["Ge", "2c", 0.25, 0.25, 0.7874]], "relaxed_in": "HSE06", "starting_structure": "a measured one from the Crystallography Open Database"}, "values": {"bulk_modulus_in_HSE06_in_GPa": 41, "shear_modulus_in_HSE06_in_GPa": 23, "Young's_modulus_in_HSE06_in_GPa": 58}, "notes_on_the_results": {"notes": ["The DFT code strained the relaxed crystal in HSE06. Its stresses are corrected for a coarse k-mesh by runs of r²SCAN. r²SCAN has next to no gap there, so a second coarse mesh checks that correction.", "Elastic constants in GPa (atoms relaxed under strains of about 2%, x along a and y in the plane of a and b): C₁₁ = 93.7, C₁₂ = 25.9, C₁₃ = 17.2, C₃₃ = 65.4, C₄₄ = 19.3, C₆₆ = 17.4.", "A polycrystal, by Hill's mean: bulk modulus 40.6 GPa, shear modulus 23.1 GPa, Young's modulus 58.3 GPa, Poisson's ratio 0.26.", "With 128 k-points on the coarse mesh in place of 108, the bulk and shear moduli are 40.5 and 23.2 GPa, and single strains' stiffnesses move by up to 2%.", "Held at HSE06's lattice and not its own, and with its atoms relaxed, r²SCAN gives a bulk modulus of 39.8 GPa and a shear modulus of 25.7 GPa."], "on_the_method": {"caveats": ["With 128 k-points on the coarse mesh in place of 108, the bulk and shear moduli are 40.5 and 23.2 GPa, and single strains' stiffnesses move by up to 2%."]}}, "run_times": {"this_calculation": ["r²SCAN relaxation in a fixed cell for the elastic constants, 5 runs (6 atoms, 2,304 k-points): from 19 s (4 steps) to 60 s (5 steps) on 16 vCPUs (AMD EPYC), summing to 3.3 min.", "HSE06 relaxation in a fixed cell for the elastic constants, 4 runs (6 atoms, 108 k-points): from 28 s (2 steps) to 4.3 min (6 steps) on 16 vCPUs (AMD EPYC), summing to 7.3 min.", "r²SCAN single point for the elastic constants, 8 runs (6 atoms): from 9 s (108 k-points) to 10 s (128 k-points) on 4 vCPUs (AMD EPYC), summing to 73 s.", "r²SCAN single point for the elastic constants, 4 runs (6 atoms, 2,304 k-points): 5 to 19 s each on 16 vCPUs, summing to 39 s.", "HSE06 single point for the elastic constants, 4 runs (6 atoms, 128 k-points): 22 to 35 s each on 16 vCPUs (AMD EPYC), summing to 1.9 min.", "Together these used 3.6 vCPU-hours."]}}